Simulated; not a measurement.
{"formula": "Y2MgAg4Al3", "space_group": "P-4m2", "property": "optical response and colour of a metal", "method": {"name": "r²SCAN", "program": "dft", "known_error": "In our tests on 21 metals, its reflectance near 633 nm missed the measured one by 4 percentage points in the median, but by 19 to 28 in copper, TiN and AuAl₂, and in an earlier test by 38 in VN."}, "notes": ["The spectrum is that of independent particles, without local fields or spin–orbit coupling. The free electrons' damping isn't calculated, but taken as 0.1 eV. The transitions between bands are smeared by 0.1 eV, and their lifetimes, which would smooth peaks and dips, are left out.", "A reflectance is a flat surface's at normal incidence, and the colour is that of its mirror reflection in daylight. They and ε are means over polarisations. The film is free-standing and has that mean ε, and the sunlight is AM1.5G. The sphere is far smaller than the wavelength, and a value for a range is a mean over photon energy.", "r²SCAN puts the filled d bands of Ag too high, so any transitions from them begin too low, in a true metal by some tenths of an eV.", "The lowest plasmon is taken as the first energy at which ε₁ rises through zero with an ε₂ under 2, or under 5 if that zero is sharp. The strongest peak of energy loss can lie far higher. Over 8 eV ε₁ often grazes zero, so the plasmon can be many eV wide, and another zero could have counted. Its energy hasn't been tested against measurement."], "structure": {"cell": {"a": 4.298, "c": 11.047}, "sites": [["Y", "2g", 0, 0.5, 0.2596], ["Mg", "1a", 0, 0, 0], ["Ag", "1c", 0.5, 0.5, 0.5], ["Ag", "1d", 0, 0, 0.5], ["Ag", "2g", 0, 0.5, 0.8571], ["Al", "1b", 0.5, 0.5, 0], ["Al", "2g", 0, 0.5, 0.6316]], "relaxed_in": "r²SCAN", "starting_structure": "a calculated one from the Alexandria database"}, "values": {"unscreened_plasma_energy_of_free_electrons_eV": 5.33, "least_unscreened_plasma_energy_over_polarisations_eV": 4.73, "polarisation_of_plasmon_and_onset": "across c", "lowest_plasmon_eV": 11.42, "interband_onset_eV": null, "reflectance_percent": {"450 nm": 42, "550 nm": 46, "633 nm": 67, "650 nm": 70}, "permittivity_at_633_nm": {"ε1": -7.8, "ε2": 6.8}, "interband_ε2": {"0.5 eV": 70, "0.75 eV": 35, "1 eV": 27, "1.25 eV": 17, "1.5 eV": 11, "2 eV": 6.3, "3 eV": 8.6, "5 eV": 6.4}, "plasmonic_quality_−ε1/ε2_at_633_nm": 1.2, "colour_CIELAB": {"L*": 76, "a*": 12, "b*": 9, "C*": 15}, "sunlight_absorbed_by_an_opaque_piece_percent": 32, "daylight_through_a_10_nm_film_percent": 49, "width_of_hyperbolic_range_eV": 0.0, "absorption_of_a_small_sphere_in_water_um2_per_um3": {"400 to 700 nm": 29, "700 to 1350 nm": 4.1}, "mean_interband_ε2_from_800_to_2500_nm": 28}, "ground_state": {"method": "r²SCAN", "program": "dft", "energy_above_hull_meV_per_atom": 98, "magnetic_order": "none"}, "notes_on_the_results": {"notes": ["The free electrons' plasma energy is 5.33 eV (5.6 across c and 4.7 along c). The plasmon is given for light polarised across c, where the crystal conducts best. That polarisation's ε₁ first rises through zero at 3.25 eV, but with an ε₂ of 8.0 that is too damped to count as a plasmon. The lowest zero that is sharp, or has little loss, is the plasmon at 11.42 eV.", "Up to 8 eV, the mean ε₂ of the transitions between bands has a local peak of 9.5 at 3.6 eV. For light polarised across c, the ε₂ of the transitions between bands is already over 1 at 0.3 eV, the lowest energy that is looked at, so no onset is given. A clear window, in which it stays under 1 just above the plasmon, is looked for only where the plasmon lies under 5 eV.", "At 633 nm, depending on the polarisation, it reflects 66% across c and 69% along c, a contrast of 2 points by the unrounded values.", "Between 0.5 and 5 eV, a small sphere of it in water absorbs with its most prominent peak at 2.16 eV, where its cross-section for each volume is 35 μm² per μm³ and ε is −2.8 + 5.4i for the polarisation that absorbs most. By 5 eV that cross-section has risen further, to 81. The sphere's plasmon needs ε₁ near −3.5 and a small ε₂.", "From 2.77 eV to 3.04 eV, ε₁ is negative for one polarisation and positive for another, and that is the widest of several such stretches. But to count as hyperbolic it has to be larger in size than ε₂ in both, and no such range is 0.05 eV wide. Within that stretch it comes nearest at 2.84 eV, where ε is −0.93 + 8.4i across c and 0.10 + 9.6i along c."]}, "run_times": {"this_property": ["r²SCAN single point with independent-particle optics (10 atoms, 294 k-points, 147-point k-mesh for the optics, 131 bands, k·p interpolation between the k-points): 71 s on 4 vCPUs (AMD EPYC)."]}}